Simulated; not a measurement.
{"formula": "Sc6CN2", "space_group": "C2/m", "property": "orbital make-up of the electronic states", "method": {"name": "r²SCAN, with Löwdin's projections of the states", "program": "our DFT code", "known_error": "In our tests on 61 crystals, our DFT code and VASP agreed within 0.05 eV on a centre and 1 point on a share nine times in ten, but another choice of orbitals often changes a share by 10 to 60% of itself, and typically moves a centre by 0.1 eV, or by 0.3 for an early metal's d and 0.7 for a metal's p."}, "notes": ["Our DFT code projects the states on free atoms' orbitals, made orthogonal by Löwdin's method, and our own script averages over energy, so counts and shares are approximate.", "A shell's centre is the mean energy of the middle 80% of its filled states, over all its element's atoms, and its marks are the means around their 10% and 90% points. Its count includes its share of the bonds, so a formally empty shell has one too.", "What a shell has below the lowest energy that is counted, as in the 2s bands of N, O and F, is left out, so its count can be short.", "Energies are from the Fermi level, and states are counted down to −12 eV. A shell may have gaps between its marks, so its centre is a mean and needn't be a level. Weight in a distant band can pull a mark far out, and the centre too.", "Densities of states are of both spins, and are converged to about 5%, except beside narrow peaks and in dips. Those at the Fermi level are averaged over about 0.1 eV, so beside a steep edge they take in its tail.", "The rest of the states lies in shells that aren't named, such as most elements' outer s, or in no orbital, as between the atoms. Most metals' empty p shells aren't projected on, so their neighbours' counts and shares take in part of that weight.", "The d shell of Sc is wide enough to take in part of the neighbours' states, so its weight in the filled states and at the Fermi level can be too high."], "values": {"filled_shells": {"Sc 3d": {"electrons_per_atom": 1.7, "centre_eV": -2.09, "lower_mark_eV": -5.1, "upper_mark_eV": -0.3}, "C 2p": {"electrons_per_atom": 3.5, "centre_eV": -2.59, "lower_mark_eV": -3.8, "upper_mark_eV": -1.5}, "N 2p": {"electrons_per_atom": 4.2, "centre_eV": -4.29, "lower_mark_eV": -5.1, "upper_mark_eV": -3.2}}, "states_at_the_fermi_level_per_eV_per_atom": 0.54, "mean_states_per_eV_per_atom_in_ranges_from_the_fermi_level": {"−1.5 to 0 eV": 0.53, "−0.3 to 0 eV": 0.47, "0 to 0.3 eV": 0.72, "0 to 1.5 eV": 0.71}, "shares_at_the_fermi_level_percent": {"Sc 3d": 92, "N 2p": 1, "C 2p": 1, "the rest": 6}, "states_at_the_fermi_level_per_eV_per_atom_of_its_element": {"Sc 3d": 0.74, "C 2p": 0.044, "N 2p": 0.026}}, "structure": {"cell": {"a": 14.286, "b": 3.256, "c": 6.57, "beta": 104.06}, "sites": [["Sc", "4i", 0.1626, 0, 0.0983], ["Sc", "4i", 0.1722, 0, 0.5711], ["Sc", "4i", 0.4947, 0, 0.7598], ["C", "2a", 0, 0, 0], ["N", "4i", 0.3315, 0, 0.6635]], "relaxed_in": "r²SCAN", "starting_structure": "a calculated one from the Alexandria database"}, "ground_state": {"method": "r²SCAN", "program": "our DFT code", "energy_above_hull_meV_per_atom": 22, "magnetic_order": "none"}, "notes_on_the_results": {"notes": ["Within 1.5 eV of the Fermi level the density of states, per eV and atom and averaged over about 0.1 eV, is highest (1.14) at +0.95 eV. It stays above half of that from +0.58 to +1.23 eV. Within 1.5 eV of the Fermi level it is lowest (0.29) at the lower end of that range."]}, "run_times": {"this_property": ["Our DFT code, r²SCAN single point with density of states (9 atoms, 726 k-points, 4,851-point k-mesh for the density of states): 46 s on 16 vCPUs (AMD EPYC)."]}}